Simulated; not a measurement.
{"formula": "UB2", "space_group": "P6/mmm", "property": "the formation energy and the cohesive energy", "method": {"name": "the RPA on formation and cohesion, starting from the crystal as relaxed in r²SCAN", "program": "VASP 6.6.1", "as_run": ["VASP calculated the energy by the RPA, with exact exchange, on r²SCAN's orbitals, for the structure that r²SCAN relaxed, and moved no atom."], "by_quantity": ["formation energy: RPA"], "in_general": "Exact exchange plus correlation in the random-phase approximation (RPA), on r²SCAN's orbitals, for the relaxed crystal, its elements and most free atoms, without vibrations. It takes metals and magnets. In our tests it missed 41 measured formation enthalpies by 0.05 eV per atom on average, and r²SCAN by 0.07. Twelve light insulators' cohesive energies were 0.1 to 0.4 eV per atom below the measurements in Goldzak et al. (2022). VASP gives the exchange and correlation energies. In a second check, our DFT code repeats them for the crystal and most elements, but no free atom. Our own scripts combine and extrapolate runs with several cutoffs, k-meshes, boxes and frozen cores.", "caveats": ["In our two tests on magnetic alloys the RPA was no surer than r²SCAN: both came within 0.02 eV per atom of CoPt's measured formation enthalpy, and bound FePt about 0.1 too strongly.", "The error is judged from the changes with the k-mesh and from tests against a second program. It leaves out the RPA's own error.", "The RPA's orbitals, r²SCAN's and not PBEsol's, were chosen here partly because they matched measured energies and volumes slightly better, in tests that may have included this crystal."]}, "notes": ["VASP calculated the energy by the RPA, with exact exchange, on r²SCAN's orbitals, for the structure that r²SCAN relaxed, and moved no atom.", "In our two tests on magnetic alloys the RPA was no surer than r²SCAN: both came within 0.02 eV per atom of CoPt's measured formation enthalpy, and bound FePt about 0.1 too strongly.", "The error is judged from the changes with the k-mesh and from tests against a second program. It leaves out the RPA's own error. The calculations went as far as 144 k-points for UB₂, with reduced cutoffs on the finest mesh."], "caution": "Some of these results are doubtful; see the notes after them.", "structure": {"cell": {"a": 3.086, "c": 4.054}, "sites": [["U", "1a", 0, 0, 0], ["B", "2d", "1/3", "2/3", 0.5]], "relaxed_in": "r²SCAN", "starting_structure": "a measured one from the Crystallography Open Database"}, "values": {"formation_energy_by_the_RPA_in_eV_per_atom": -0.63, "cohesive_energy_by_the_RPA_in_eV_per_atom": null}, "notes_on_the_results": {"notes": ["Formation energy by the RPA: −0.63 ± 0.21 eV per atom, from α-U (space group Cmcm) and α-rhombohedral B (space group R-3m), whose energies were found beforehand. VASP has no atomic dataset made for an actinide's empty states, spin–orbit coupling is left out, and the error has a rough allowance for both. In our tests VASP's RPA missed the measured formation enthalpies of seven relaxed compounds of Th, U, Np and Pu by 0.20 eV per atom on average, mostly by binding them too weakly, and r²SCAN by 0.07. Solid U and B are as r²SCAN+rVV10 relaxed them.", "r²SCAN itself gives a formation energy of −0.597 eV per atom.", "There is no cohesive energy by the RPA, since this set-up has no energy for a free atom of U. r²SCAN itself gives a cohesive energy of 6.55 eV per atom.", "UB₂ had its net moment held at the value that a dense k-mesh gives.", "UB₂ was run with spin, in the magnetic order that it was relaxed in, and r²SCAN's orbitals give it up to 1.1 μB on an atom."], "on_the_method": {"caveats": ["VASP has no atomic dataset made for an actinide's empty states, spin–orbit coupling is left out, and the error has a rough allowance for both. In our tests VASP's RPA missed the measured formation enthalpies of seven relaxed compounds of Th, U, Np and Pu by 0.20 eV per atom on average, mostly by binding them too weakly, and r²SCAN by 0.07."], "uncertainty_of_the_calculation": {"formation energy": "0.21 eV per atom"}}}, "run_times": {"this_calculation": ["Choice of k-meshes: 1 s on 4 vCPUs (AMD EPYC).", "VASP, r²SCAN ground state, 2 runs (3 atoms, spin-polarised): 2.8 min (3×3×3 k-mesh) and 4.1 min (18×18×18 k-mesh) on 16 vCPUs (AMD EPYC).", "VASP, RPA@r²SCAN total energy with its ground state (3 atoms, 3×3×3 k-mesh, 460 eV cutoff, all bands, 307 eV response cutoff, spin-polarised): 3.0 min on 16 vCPUs (AMD EPYC).", "VASP, RPA@r²SCAN total energy at reduced cutoffs with its ground state, 3 runs (3 atoms, 380 eV cutoff, bands to 220 eV, 150 eV response cutoff, spin-polarised): from 33 s (3×3×3 k-mesh) to 3.2 min (144 k-points) on 16 vCPUs, summing to 5.7 min.", "Together these used 4.2 vCPU-hours."]}}